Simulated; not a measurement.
{"formula": "CaBiO3", "space_group": "R3", "property": "Seebeck coefficient against doping and temperature", "of": {"carriers": "holes"}, "method": {"name": "Boltzmann equation at a constant relaxation time, on HSE06's bands with spin–orbit coupling, as our own script fitted them to its levels and r²SCAN's", "program": "The DFT code and BoltzTraP2 26.3.1", "known_error": "In our only tests with gaps over 1 eV in r²SCAN, on three oxides and TiCoSb, whose gaps reach 2.2 eV, it fell short of all 14 measured coefficients, typically by a third."}, "notes": ["BoltzTraP2 interpolated the bands from 196 k-points that symmetry leaves distinct, and misses further points near the edges by about 1 meV.", "Each mass is that of one parabolic band with as many holes and the same conductivity or Seebeck coefficient.", "The values without an axis are for grains of all orientations side by side.", "While one sign of carrier conducts, the coefficient depends on how the relaxation time changes with energy, and not on its length. The second set of values has scattering in proportion to the density of states, which in doped crystals missed measurements by more, nearly always falling short, and sometimes had the wrong sign.", "The highest power factor is sought among the dopings of 10¹⁷ to 10²¹ per cm³ that give the coefficient the carriers' own sign, and leave the Fermi level within 0.5 eV of the gap.", "Doping only moves the Fermi level in the static crystal's bands, which is crude at 10²¹ per cm³. Phonon drag and polarons are left out, and whether the crystal can be so doped or so heated isn't calculated.", "The remaining notes are on the crystal's structure and ground state.", "The gap in r²SCAN is typically 20 to 30% too narrow, by our tests."], "values": {"net_doping_per_cm3": [1e+18, 1e+19, 1e+20, 1e+21], "seebeck_coefficient_microvolt_per_K": {"300 K": [678, 479, 283, 103], "600 K": [745, 547, 349, 154], "900 K": [777, 578, 380, 181]}, "seebeck_coefficient_with_scattering_by_density_of_states_microvolt_per_K": {"300 K": [634, 436, 242, 77], "600 K": [713, 514, 317, 128], "900 K": [770, 571, 374, 186]}, "seebeck_coefficient_by_axis_microvolt_per_K": {"a": {"300 K": [677, 479, 283, 104], "600 K": [748, 549, 351, 157], "900 K": [780, 582, 383, 185]}, "c": {"300 K": [678, 480, 284, 102], "600 K": [742, 544, 346, 150], "900 K": [773, 574, 376, 177]}}, "conductivity_over_relaxation_time_1e18_per_ohm_m_s": {"300 K": [0.013, 0.12, 1.2, 11], "600 K": [0.01, 0.1, 0.99, 8.9], "900 K": [0.0077, 0.077, 0.76, 6.8]}, "conductivity_over_relaxation_time_by_axis_1e18_per_ohm_m_s": {"a": {"300 K": [0.01, 0.1, 1.0, 9.2], "600 K": [0.0083, 0.083, 0.83, 7.4], "900 K": [0.0065, 0.065, 0.64, 5.8]}, "c": {"300 K": [0.017, 0.17, 1.7, 15], "600 K": [0.013, 0.13, 1.3, 12], "900 K": [0.01, 0.1, 1.0, 8.9]}}, "fermi_level_below_the_valence_band_top_eV": {"300 K": [-0.15, -0.09, -0.02, 0.07], "600 K": [-0.34, -0.22, -0.1, 0.04], "900 K": [-0.56, -0.38, -0.2, -0.01]}, "conductivity_mass_in_electron_masses": {"300 K": [2.3, 2.3, 2.3, 2.5], "600 K": [2.8, 2.8, 2.8, 3.2], "900 K": [3.7, 3.7, 3.7, 4.1]}, "seebeck_mass_in_electron_masses": {"300 K": [4.2, 4.2, 4.1, 3.7], "600 K": [3.5, 3.5, 3.5, 3.2], "900 K": [3.0, 3.0, 3.0, 2.7]}, "highest_power_factor_over_relaxation_time_1e10_W_per_m_K2_s": {"300 K": 14, "600 K": 22, "900 K": 23}, "doping_at_that_power_factor_per_cm3": {"300 K": 4e+20, "600 K": 7e+20, "900 K": 9e+20}, "seebeck_coefficient_at_that_power_factor_microvolt_per_K": {"300 K": 163, "600 K": 183, "900 K": 191}, "gap_of_these_bands_eV": 3.01}, "structure": {"cell": {"a": 5.881, "c": 14.836}, "sites": [["Ca", "3a", 0, 0, 0], ["Ca", "3a", 0, 0, 0.2218], ["Bi", "3a", 0, 0, 0.5028], ["Bi", "3a", 0, 0, 0.7159], ["O", "9b", 0.0677, 0.3403, 0.7813], ["O", "9b", 0.0711, 0.6801, 0.2821]], "relaxed_in": "r²SCAN", "starting_structure": "a calculated one from the Open Quantum Materials Database"}, "ground_state": {"method": "r²SCAN", "program": "dft", "energy_above_hull_meV_per_atom": 0, "magnetic_order": "none"}, "notes_on_the_results": {"notes": ["The bands are r²SCAN's, corrected by a fit to HSE06's own levels at 52 k-points. Near the edges the fit misses a point that is left out of it by about 2 meV, on average.", "The bands have a gap of 3.01 eV, against a gap of 2.22 eV in r²SCAN with spin–orbit coupling.", "Within 0.3 eV of their top, the valence bands have maxima at a point near k = (0.26, −0.06, 1.46) (one valley, in one spin–orbit branch) and at a point near k = (0.26, −0.11, 1.48) (one valley, in one spin–orbit branch, 0.03 eV lower). Here k is in the reciprocal axes of the conventional cell. Valleys with a barrier of under 15 meV between them count as one. Where the coupling parts the spins, a valley that is named for a point may lie beside it."]}, "run_times": {"this_property": ["r²SCAN+SOC single point with band energies, 3 runs (10 atoms, 4×4×4 k-mesh): from 18 s (bands at 38 k-points) to 47 s (bands at 146 k-points) on 16 vCPUs, summing to 91 s.", "r²SCAN+SOC single point with band energies (10 atoms, 4×4×4 k-mesh, bands at 6 k-points): 33 s on 4 vCPUs (Intel Xeon).", "Gaussian-process model of a hybrid's correction to the bands, 3 runs: 2 s each on 4 vCPUs (AMD EPYC), summing to 6 s.", "HSE06+SOC single point with band energies, 2 runs (10 atoms, 3×3×3 k-mesh, light settings): 3.0 min (bands at 20 k-points) and 5.8 min (bands at 26 k-points) on 16 vCPUs (Intel Xeon).", "BoltzTraP2, band interpolation and Boltzmann transport (10 atoms, 4 bands, 196 irreducible k-points): 4 s on 4 vCPUs (AMD EPYC).", "BoltzTraP2, band interpolation and search for valleys (10 atoms, 4 bands, 196 irreducible k-points): 3 s on 4 vCPUs (AMD EPYC).", "Together these used 2.8 vCPU-hours."]}}